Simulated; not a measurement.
{"formula": "Tl2PbZrS4", "space_group": "C2/c", "property": "band gap", "method": {"name": "HSE06, without phonons or spin–orbit coupling, but for the values that name the coupling", "program": "dft", "known_error": "In our tests on 56 compounds of Tl, Pb or Bi, HSE06 without spin–orbit coupling missed the measured gap by 0.5 eV on average, and was usually too wide."}, "notes": ["The change that spin–orbit coupling makes to the gap is from HSE06 made self-consistent with it.", "In our tests on 16 gaps under 4 eV, HSE06 with the coupling was 0.2 eV narrower than measured on average, and it can be 1 eV narrower in an ionic crystal.", "Coordinates of k are in the reciprocal axes of the conventional cell."], "structure": {"cell": {"a": 15.431, "b": 8.226, "c": 6.776, "beta": 109.09}, "sites": [["Tl", "8f", 0.2492, 0.1257, 0.2324], ["Pb", "4e", 0, 0.8767, 0.25], ["Zr", "4e", 0, 0.3778, 0.25], ["S", "8f", 0.0971, 0.396, 0.0024], ["S", "8f", 0.107, 0.1606, 0.4651]], "relaxed_in": "r²SCAN+rVV10", "starting_structure": "a measured one from the Crystallography Open Database"}, "values": {"band_gap_eV": 1.42, "gap_type": "indirect", "valence_top_at": "zone-boundary point k = (1, 0, 0)", "conduction_bottom_at": "Γ", "least_direct_gap_eV": 2.29, "least_direct_gap_at": "zone-boundary point k = (1, 0, 0)", "band_gap_with_spin_orbit_eV": 1.19, "least_direct_gap_with_spin_orbit_eV": 2.18}, "ground_state": {"method": "r²SCAN+rVV10", "program": "dft", "energy_above_hull_meV_per_atom": 0, "band_gap_eV": 1.11, "band_gap_with_spin_orbit_eV": 0.88, "magnetic_order": "none"}, "run_times": {"this_property": ["HSE06 single point with band energies (16 atoms, 48 k-points, bands at 4 k-points): 34 s on 32 vCPUs (AMD EPYC).", "HSE06 single point (16 atoms, 12 k-points): 15 s on 16 vCPUs (AMD EPYC).", "HSE06+SOC single point (16 atoms, 12 k-points): 71 s on 16 vCPUs (AMD EPYC).", "Together these used 41 vCPU-minutes."]}}